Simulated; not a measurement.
{"formula": "LaAgMo2O8", "space_group": "I-4", "property": "Seebeck coefficient against doping and temperature", "of": {"carriers": "holes"}, "method": {"name": "Boltzmann equation at a constant relaxation time, on HSE06's bands with spin–orbit coupling, as our own script fitted them to its levels and r²SCAN's", "program": "The DFT code and BoltzTraP2 26.3.1", "known_error": "In our only tests with gaps over 1 eV in r²SCAN, on three oxides and TiCoSb, whose gaps reach 2.2 eV, it fell short of all 14 measured coefficients, typically by a third."}, "notes": ["BoltzTraP2 interpolated the bands from 91 k-points that symmetry leaves distinct, and misses further points near the edges by about 2 meV.", "Each mass is that of one parabolic band with as many holes and the same conductivity or Seebeck coefficient.", "The values without an axis are for grains of all orientations side by side.", "While one sign of carrier conducts, the coefficient depends on how the relaxation time changes with energy, and not on its length. The second set of values has scattering in proportion to the density of states, which in doped crystals missed measurements by more, nearly always falling short, and sometimes had the wrong sign.", "Doping only moves the Fermi level in the static crystal's bands, which is crude at 10²¹ per cm³. Phonon drag and polarons are left out, and whether the crystal can be so doped or so heated isn't calculated.", "The remaining notes are on the crystal's structure and ground state.", "r²SCAN puts Cu's and Ag's filled d levels too high, so such a compound's gap is typically 0.8 to 1.5 eV too narrow, and can close."], "caution": "Some of these results are doubtful; see the notes after them.", "values": {"net_doping_per_cm3": [1e+18, 1e+19, 1e+20, 1e+21], "seebeck_coefficient_microvolt_per_K": {"300 K": [734, 536, 339, 152], "600 K": [812, 614, 416, 222], "900 K": [856, 657, 459, 263]}, "seebeck_coefficient_with_scattering_by_density_of_states_microvolt_per_K": {"300 K": [677, 479, 282, 103], "600 K": [767, 569, 371, 180], "900 K": [821, 623, 425, 231]}, "seebeck_coefficient_by_axis_microvolt_per_K": {"a": {"300 K": [752, 554, 357, 166], "600 K": [821, 623, 425, 228], "900 K": [860, 662, 464, 266]}, "c": {"300 K": [687, 489, 291, 100], "600 K": [776, 578, 380, 190], "900 K": [833, 635, 437, 244]}}, "conductivity_over_relaxation_time_1e18_per_ohm_m_s": {"300 K": [0.003, 0.03, 0.3, 2.6], "600 K": [0.002, 0.02, 0.2, 1.9], "900 K": [0.0015, 0.015, 0.15, 1.5]}, "conductivity_over_relaxation_time_by_axis_1e18_per_ohm_m_s": {"a": {"300 K": [0.0033, 0.033, 0.33, 3.1], "600 K": [0.0025, 0.025, 0.24, 2.3], "900 K": [0.0019, 0.019, 0.19, 1.8]}, "c": {"300 K": [0.0025, 0.025, 0.24, 1.7], "600 K": [0.0012, 0.012, 0.12, 0.98], "900 K": [0.00078, 0.0078, 0.077, 0.71]}}, "fermi_level_below_the_valence_band_top_eV": {"300 K": [-0.16, -0.1, -0.04, 0.03], "600 K": [-0.39, -0.27, -0.15, -0.02], "900 K": [-0.63, -0.45, -0.27, -0.09]}, "conductivity_mass_in_electron_masses": {"300 K": [9.4, 9.4, 9.5, 11], "600 K": [14, 14, 14, 15], "900 K": [18, 18, 18, 19]}, "seebeck_mass_in_electron_masses": {"300 K": [6.5, 6.5, 6.4, 6.2], "600 K": [5.9, 5.9, 5.9, 5.8], "900 K": [5.5, 5.5, 5.5, 5.4]}, "highest_power_factor_over_relaxation_time_1e10_W_per_m_K2_s": {"300 K": 6.2, "600 K": 9.2, "900 K": 10}, "doping_at_that_power_factor_per_cm3": {"300 K": 8e+20, "600 K": 1e+21, "900 K": 1e+21}, "seebeck_coefficient_at_that_power_factor_microvolt_per_K": {"300 K": 173, "600 K": 222, "900 K": 263}, "gap_of_these_bands_eV": 3.87}, "structure": {"cell": {"a": 5.372, "c": 11.588}, "sites": [["Ag", "2a", 0, 0, 0], ["La", "2c", 0, 0.5, 0.25], ["Mo", "2b", 0, 0, 0.5], ["Mo", "2d", 0, 0.5, 0.75], ["O", "8g", 0.1407, 0.2336, 0.4133], ["O", "8g", 0.1482, 0.7372, 0.832]], "relaxed_in": "r²SCAN", "starting_structure": "a calculated one from the Alexandria database"}, "ground_state": {"method": "r²SCAN", "program": "dft", "energy_above_hull_meV_per_atom": 0, "magnetic_order": "none"}, "notes_on_the_results": {"notes": ["The holes are so heavy that they may hop rather than move in bands, which the calculation assumes.", "The bands are r²SCAN's, corrected by a fit to HSE06's own levels at 37 k-points. Near the edges the fit misses a point that is left out of it by about 2 meV, on average.", "The bands have a gap of 3.87 eV, against a gap of 2.68 eV in r²SCAN with spin–orbit coupling. HSE06 places f bands only roughly, so these results would be unreliable if the narrow f bands of La lay near a band edge, which this calculation doesn't tell.", "Within 0.3 eV of their top, the valence bands have maxima at a point near k = (0.03, 0.11, 1) (one valley, in one spin–orbit branch), at the zone-boundary point k = (0, 0, 1) (one valley, in one spin–orbit branch, 0.02 eV lower), at a point near k = (0.01, 0.17, 0.99) (one valley, in one spin–orbit branch, 0.15 eV lower), at a point near k = (0.1, 0.1, 1) (4 valleys, in one spin–orbit branch, 0.17 eV lower) and further off at other points. Here k is in the reciprocal axes of the conventional cell. Valleys with a barrier of under 15 meV between them count as one. Where the coupling parts the spins, a valley that is named for a point may lie beside it.", "The highest power factor is sought among the dopings of 10¹⁷ to 10²¹ per cm³ that give the coefficient the carriers' own sign, and leave the Fermi level within 0.5 eV of the gap. At 600 and 900 K it is still rising at one of those limits."]}, "run_times": {"this_property": ["r²SCAN+SOC single point with band energies, 3 runs (12 atoms, 75 k-points): from 7 s (bands at 6 k-points) to 35 s (bands at 84 k-points) on 16 vCPUs (AMD EPYC), summing to 54 s.", "Gaussian-process model of a hybrid's correction to the bands, 3 runs: 1 to 2 s each on 4 vCPUs (AMD EPYC), summing to 5 s.", "HSE06+SOC single point with band energies, 2 runs (12 atoms, 3×3×3 k-mesh, light settings): 60 s (bands at 13 k-points) and 87 s (bands at 18 k-points) on 16 vCPUs (AMD EPYC).", "BoltzTraP2, band interpolation and Boltzmann transport (12 atoms, 22 bands, 91 irreducible k-points): 10 s on 4 vCPUs (AMD EPYC).", "BoltzTraP2, band interpolation and search for valleys (12 atoms, 22 bands, 91 irreducible k-points): 3 s on 4 vCPUs (AMD EPYC).", "Together these used 55 vCPU-minutes."]}}